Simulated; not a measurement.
{"formula": "KOH·4H2O", "space_group": "P2_1/c", "property": "relaxed structure and formation energy", "method": {"name": "r²SCAN+rVV10", "program": "dft", "known_error": "On layered crystals in our tests, it missed measured formation enthalpies by 0.08 eV per atom and volumes by 1.9% on average. Its competing phases and elements may have used one too. Put on one zero, their energies agreed within 0.13 meV per atom in nine of ten, but about one magnetic run in fifty ended in another state."}, "notes": ["The hull is built from a list of measured and predicted phases of these elements, in the same method. Most of those were relaxed by a learned potential and then loosely by DFT, which in a few left the potential's cell as it was.", "The formation energy leaves out zero-point energy, which matters with so much hydrogen.", "A label such as O1 counts that element's sites, in the structure's order.", "The formation energy is relative to bcc K, O₂ molecules and H₂ molecules.", "Our list of phases has no other structure of this formula, so none was compared.", "The gap in r²SCAN+rVV10 is typically 20 to 30% too narrow, by our tests."], "values": {"formation_energy_eV_per_atom": -1.183, "energy_above_hull_meV_per_atom": 0, "cohesive_energy_eV_per_atom": 3.6, "band_gap_eV": 5.37, "gap_is_direct": false, "least_direct_gap_eV": 5.45, "density_g_per_cm3": 1.62, "volume_Å3_per_atom": 8.74, "magnetic_order": "none", "dimensions_of_bonding": 2, "is_polar": false, "nearest_neighbours_Å": {"O–H": 0.97, "K–O": 2.73}, "neighbours": {"K": "8 O at 2.73 to 3.18 Å [1 more O at 3.73 Å]", "O1": "2 H at 0.97 and 0.98 Å (105° apart) and 3 K (1 at 2.75, 1 at 2.80 and 1 at 3.07 Å)", "O2 and O3": "2 H at 0.98 to 1.00 Å (104 to 107° apart) and 2 K at 2.73 to 2.87 Å (K–O–K 92 to 94°)", "O4": "2 H at 1.00 Å (105° apart) and 1 K at 3.18 Å", "O5": "1 H at 0.97 Å", "H1, H2 and H6": "1 O at 0.97 to 0.98 Å, facing 1 O at 1.76 to 1.86 Å (O–H···O 170 to 175°)", "H3, H4, H5, H7 and H8": "1 O at 0.98 to 1.00 Å, facing 1 O at 1.63 to 1.72 Å (O–H···O 170 to 177°)", "H9": "1 O at 0.97 Å, facing 1 O at 2.05 Å (O–H···O 164°)"}, "lowest_mixture_of_other_formulas": [{"formula": "KOH·2H2O", "space_group": "Fdd2", "share_of_atoms": 0.6, "formation_energy_eV_per_atom": -1.254, "structure_is_from": "the Materials Project"}, {"formula": "H2O", "space_group": "R-3", "share_of_atoms": 0.4, "formation_energy_eV_per_atom": -1.067, "structure_is_from": "the Materials Project"}], "energy_above_that_mixture_meV_per_atom": -4}, "measured": ["Measured at an unlisted temperature: a = 6.951 Å, b = 11.530 Å, c = 7.080 Å and β = 99.19° (Rütter and Mootz, Zeitschrift für anorganische und allgemeine Chemie 601, 73, 1991; COD 1534409). The relaxed volume is 6.4% smaller. In the measured cell, the relaxed fractional coordinates put every atom but H within 0.24 Å of its measured place, and every H within 0.35 Å. A measured place of H is often rough, above all where it was found with X-rays, which hardly see H and put it too near the atom that it is bonded to.", "Measured: volume 9.34 Å³/atom (diffraction)."], "structure": {"cell": {"a": 6.83, "b": 10.943, "c": 7.088, "beta": 98.21}, "sites": [["K", "4e", 0.0836, 0.1566, 0.1485], ["O", "4e", 0.0506, 0.0775, 0.7773], ["O", "4e", 0.1575, 0.6633, 0.0562], ["O", "4e", 0.3415, 0.1836, 0.4778], ["O", "4e", 0.3735, 0.6353, 0.5143], ["O", "4e", 0.4301, -0.0008, 0.717], ["H", "4e", 0.0298, 0.6027, 0.8426], ["H", "4e", 0.1789, 0.0552, 0.7431], ["H", "4e", 0.2393, 0.7364, 0.0458], ["H", "4e", 0.2535, 0.5998, 0.1094], ["H", "4e", 0.3849, 0.12, 0.5757], ["H", "4e", 0.4471, 0.2451, 0.4866], ["H", "4e", 0.3928, 0.5871, 0.3983], ["H", "4e", 0.4388, 0.585, 0.6239], ["H", "4e", 0.4767, 0.0483, 0.344]], "relaxed_in": "r²SCAN+rVV10", "before_relaxation": {"source": "a measured one from the Crystallography Open Database", "space_group": "P2_1/c", "cell": {"a": 6.951, "b": 11.53, "c": 7.08, "beta": 99.19}, "sites": [["K", "4e", 0.0592, 0.1596, 0.1494], ["O", "4e", 0.043, 0.0702, 0.7819], ["O", "4e", 0.178, 0.665, 0.0492], ["O", "4e", 0.311, 0.1901, 0.4827], ["O", "4e", 0.3967, 0.6385, 0.5094], ["O", "4e", 0.4212, 0.0034, 0.7088], ["H", "4e", 0.02, 0.594, 0.812], ["H", "4e", 0.144, 0.056, 0.745], ["H", "4e", 0.25, 0.722, 0.044], ["H", "4e", 0.256, 0.61, 0.092], ["H", "4e", 0.353, 0.14, 0.559], ["H", "4e", 0.398, 0.238, 0.482], ["H", "4e", 0.409, 0.597, 0.406], ["H", "4e", 0.446, 0.599, 0.605], ["H", "4e", 0.493, 0.025, 0.338]]}}, "notes_on_the_results": {"notes": ["DFT reaches this structure both by itself and after a learned potential has taken the relaxation's first steps. No distortion of lower symmetry was looked for, except any that an order of spins or orbitals brings, so the crystal may be unstable against one.", "Its volume ends 6% smaller than in the measured structure from which it began. The calculation leaves out thermal and zero-point expansion.", "The strongest bonds, judged by their lengths, form layers and separate H₂O and OH groups, and the shortest contact between those is O–H at 1.63 Å. Between atoms other than H it is O–O at 2.63 Å.", "The relaxed crystal is itself among the listed phases, one from the Materials Project, and the Materials Project or the COD lists a sample in its space group.", "No moments survive from a start with parallel spins.", "The band gap is indirect, from the zone-boundary point k = (0, 0.5, 0.5) to Γ. The least direct gap lies at Γ. Here k is in the reciprocal axes of the conventional cell."]}, "run_times": {"relaxation_and_ground_state": ["The learned potential PET-MAD, first guess at the structure, which DFT may not use (60 atoms): 16 s on 4 vCPUs (AMD EPYC).", "r²SCAN+rVV10 single point, 2 runs (60 atoms, 18 k-points, spin-polarised): 13 s each on 16 vCPUs (AMD EPYC).", "r²SCAN+rVV10 relaxation, 4 runs (60 atoms): from 10 s (12 k-points, 4 steps) to 23 s (84 k-points, 2 steps) on 16 vCPUs (AMD EPYC), summing to 73 s.", "r²SCAN+rVV10 single point with band energies, 2 runs (60 atoms, 24 k-points): 14 s (bands at 31 k-points) and 22 s (bands at 70 k-points) on 16 vCPUs (AMD EPYC).", "Together these used 37 vCPU-minutes."]}}